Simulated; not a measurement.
{"material": "amorphous SiO₂/largely crystalline HfO₂ with an oxide layer of 50% Al and 50% Y", "family": "dipole layers between amorphous silica and largely crystalline hafnia", "design": {"dopant": "Y", "codopant": "Al", "share": 50}, "added_cations_1e14_per_cm2": {"Al": 3.63, "Y": 3.63}, "method": "Learned potentials made this structure. NEP89 quenched the two films, and PET-MAD relaxed them, and then, with every mass set to 25 u, melted the middle of the stack at 5000 K, held it at 3200 K for 4.5 ps, cooled it to 1400 K in 9 ps and then to 100 K, and relaxed it. r²SCAN at 500 eV (PAW, Γ point, dipole correction) then relaxed it for up to 12 steps, towards 0.12 eV/Å. Atoms tagged 0 stayed where the potentials put them, and those tagged 2 moved as one body. The undoped stacks' and crystalline oxides' values were calculated beforehand in the DFT code, with the same PAW files. A threshold shift is the vacuum step of a blank, which is the same stack with a layer of HfO₂, less this stack's.", "check_against_measurements": "This method missed its check: for six elements, differences between mean shifts were 0.32 V off, where 0.25 was allowed and predicting no change gives 0.44. That supports a large change's direction, and not its size. The other quantities are unchecked. Measured with Al alone, in other stacks: +40 mV for each 10¹⁴/cm² (Suarez-Segovia et al., IEEE Electron Device Letters), and +0.12 V for 0.56 nm of its oxide (Zheng et al., IEEE Transactions on Electron Devices, 2022). Measured with Y alone, in other stacks: −0.14 V for 0.1 nm of its oxide, and −0.22 V for 0.7 nm (Zheng et al., IEEE Transactions on Electron Devices, 2022).", "limits": "There is no silicon channel, gate metal or fixed charge, and the layer was put at the interface by hand. The potentials have no explicit long-range electrostatics. PET-MAD's energies favour large dipoles more than r²SCAN's do, so it probably exaggerates differences between layers. The slab's free faces can set its gap. The melt's height is fixed by an assumed volume for each oxide, which the added thickness mostly repeats.", "note": "This is one small glass. Its step scatters from glass to glass by 0.6 to 1.2 V, depending on the layer, so only the mean of many is a prediction. A state's shares are as the DFT code divides it among the atoms, and another division would give other shares.", "zero_of_the_shifts": "The blank only adds HfO₂ to HfO₂, which should shift nothing, yet its vacuum step lies 0.26 ± 0.05 V from that of the stack with no layer, for an unknown cause. So the zero of these shifts is unsure by about that much, and those from the blank were mostly more negative than the measured ones. This layer's mean shift is negative from the blank and positive from the stack with no layer, so the calculation doesn't show which way it moves a threshold.", "threshold_shift_of_all_cells_V": {"mean": -0.181, "standard_error": 0.07, "cells": 128, "mean_from_the_stack_with_no_layer": 0.084}, "r2SCAN": {"vacuum_step_hafnia_less_silica_eV": -1.953, "slab_gap_eV": 3.859, "highest_filled_state_shares": {"O": 0.96, "Si": 0.03, "Hf": 0.0, "Al": 0.0, "Y": 0.02}, "lowest_empty_state_shares": {"O": 0.39, "Si": 0.0, "Hf": 0.6, "Al": 0.0, "Y": 0.0}, "threshold_shift_V": 0.987, "largest_force_left_eV_per_angstrom": 0.067, "dopants": {"Al": {"effective_coordination_number": 4.09, "oxygen_bond_angstrom": 1.792, "share_of_its_oxygens_on_Si": 0.62, "share_of_its_oxygens_on_Hf": 0.5}, "Y": {"effective_coordination_number": 5.32, "oxygen_bond_angstrom": 2.275, "share_of_its_oxygens_on_Si": 0.41, "share_of_its_oxygens_on_Hf": 0.68}}, "Si_O_Si_bridges": 41, "oxygens_on_one_Si": 15, "O_O_bonds": 0}, "HSE06_on_that_structure": {"vacuum_step_hafnia_less_silica_eV": -2.095, "slab_gap_eV": 4.934}, "structure_from_the_learned_potentials": {"cell_angstrom": [10.5, 10.5, 29.0], "elements": "O Si Si Si O O O Si O O O O O O O Si O O Si Si O O Si O O Si O O Si O Si O Si O Si O O O Si O O O O O Si Si O O O Si O O O O Si O O Si O O O O O Si O Si O Si Si Si O O O O Hf O O O Hf Hf O Hf O Hf Hf O O Hf O O O O Hf O O O O Hf Hf O O O Hf O O Hf O O O O Hf O Hf Hf O O Hf Hf Hf O O O O O O O O O Hf O O Hf Hf Hf Hf O O O O Hf O O O O Al O O Y Al O Y O O Al Al O O O O O O O Y Y", "tags": "00010101100101010011101101110001011110000001000010010101011110101100010112121211111222221212111212222222112122211212121121221211112122121122211111111111111111111111", "positions_angstrom": [[7.743, 0.365, 5.754], [9.655, 6.299, 8.373], [7.18, 1.645, 6.629], [8.537, 7.061, 11.306], [1.966, 5.513, 5.956], [2.622, 4.242, 9.798], [10.245, 7.582, 7.588], [2.33, 8.697, 10.386], [0.945, 9.446, 10.855], [6.762, 8.245, 5.56], [7.498, 1.3, 8.207], [2.29, 7.017, 10.532], [8.402, 5.485, 7.722], [7.82, 0.508, 12.624], [0.429, 5.288, 8.294], [7.062, 1.94, 12.88], [3.124, 0.401, 6.98], [3.268, 7.054, 7.718], [1.627, 7.758, 14.658], [2.645, 5.443, 10.908], [6.991, 6.858, 10.894], [9.973, 4.476, 6.002], [5.532, 6.334, 11.411], [5.038, 7.473, 12.438], [5.882, 6.712, 7.547], [1.597, 4.885, 13.776], [8.818, 8.645, 11.731], [7.264, 10.128, 10.294], [1.796, 0.036, 7.85], [5.55, 1.588, 6.43], [4.544, 6.226, 8.305], [0.852, 6.299, 14.275], [3.195, 3.532, 8.397], [9.368, 6.702, 9.929], [0.67, 2.711, 15.437], [0.6, 3.632, 14.053], [0.561, 3.982, 16.505], [1.057, 1.199, 8.745], [6.973, 10.341, 8.756], [4.412, 6.795, 5.42], [4.245, 4.676, 7.923], [9.366, 8.758, 5.568], [4.045, 2.17, 8.506], [4.144, 5.148, 11.618], [7.913, 9.271, 6.149], [8.308, 4.665, 6.325], [7.144, 5.593, 5.521], [2.264, 9.379, 8.896], [10.198, 1.462, 15.653], [2.872, 6.86, 6.141], [5.365, 10.351, 8.398], [4.819, 6.485, 9.865], [7.734, 9.245, 7.797], [3.576, 9.386, 11.134], [6.051, 6.814, 5.935], [9.688, 0.656, 10.769], [7.751, 3.126, 6.299], [8.499, 10.198, 11.361], [2.394, 7.296, 16.021], [2.814, 8.18, 13.643], [2.915, 4.843, 14.781], [1.903, 3.441, 7.385], [8.808, 6.095, 12.594], [0.908, 4.65, 6.862], [1.728, 5.041, 12.184], [4.475, 8.13, 13.788], [0.64, 10.018, 6.879], [0.274, 8.526, 6.388], [4.538, 0.976, 7.548], [0.801, 0.566, 10.401], [1.712, 7.989, 5.75], [1.918, 1.324, 11.284], [8.646, 7.769, 16.58], [2.162, 5.89, 21.759], [6.908, 4.439, 16.97], [10.135, 2.394, 21.552], [6.251, 9.366, 18.072], [2.163, 9.39, 21.762], [4.738, 2.605, 19.324], [4.758, 5.889, 19.454], [2.189, 2.086, 15.486], [9.977, 6.005, 19.423], [6.193, 2.642, 17.674], [3.629, 9.389, 23.159], [6.293, 0.646, 22.057], [7.408, 2.397, 21.76], [4.881, 5.895, 21.575], [6.293, 7.644, 22.057], [7.98, 4.881, 15.243], [4.924, 0.643, 23.532], [3.394, 4.201, 19.7], [7.739, 4.146, 23.576], [10.215, 9.302, 19.42], [5.983, 4.213, 19.896], [0.873, 7.611, 19.878], [7.406, 9.396, 21.762], [6.199, 0.786, 19.833], [3.629, 2.388, 23.159], [8.886, 2.394, 23.14], [10.178, 7.644, 23.506], [7.737, 0.647, 23.575], [10.134, 5.893, 21.552], [3.628, 5.889, 23.157], [4.88, 9.394, 21.576], [0.897, 9.288, 17.762], [10.267, 2.299, 19.44], [2.481, 7.638, 23.575], [3.87, 2.811, 13.327], [2.481, 4.139, 23.575], [4.924, 7.64, 23.532], [1.049, 0.639, 22.04], [6.111, 6.107, 17.789], [2.254, 7.695, 18.067], [1.049, 4.139, 22.037], [3.554, 9.198, 17.73], [2.48, 0.639, 23.58], [4.117, 2.803, 15.343], [8.886, 5.893, 23.139], [2.036, 4.169, 18.108], [3.744, 0.782, 19.267], [10.179, 4.141, 23.508], [8.825, 7.691, 19.521], [10.176, 0.644, 23.508], [4.924, 4.143, 23.533], [6.078, 7.571, 19.929], [4.882, 2.396, 21.576], [5.204, 4.515, 15.836], [8.07, 3.159, 12.994], [4.718, 9.415, 19.392], [3.564, 7.592, 19.635], [2.163, 2.388, 21.761], [7.367, 7.706, 18.129], [1.048, 7.64, 22.037], [8.884, 9.394, 23.14], [7.227, 0.836, 18.038], [7.408, 5.894, 21.76], [8.63, 5.347, 18.014], [4.483, 0.921, 16.026], [7.739, 7.644, 23.574], [6.293, 4.145, 22.058], [10.134, 9.394, 21.552], [7.317, 0.147, 16.058], [0.562, 0.544, 19.987], [6.222, 5.047, 12.553], [5.836, 0.258, 15.112], [0.548, 4.204, 19.792], [5.024, 9.685, 13.923], [2.628, 0.673, 17.346], [4.986, 3.751, 12.358], [8.626, 2.238, 18.474], [9.811, 5.921, 16.052], [6.164, 1.789, 14.258], [0.787, 6.078, 17.898], [3.93, 5.96, 15.851], [7.841, 4.842, 13.365], [8.855, 10.103, 18.229], [1.296, 2.256, 18.233], [4.864, 7.216, 15.056], [3.458, 5.808, 17.65], [5.838, 2.258, 11.764], [0.448, 8.782, 14.88], [3.602, 2.98, 17.488], [3.816, 0.753, 12.043], [9.501, 9.9, 16.011]]}, "structure_after_r2SCAN": {"cell_angstrom": [10.5, 10.5, 29.0], "elements": "O Si Si Si O O O Si O O O O O O O Si O O Si Si O O Si O O Si O O Si O Si O Si O Si O O O Si O O O O O Si Si O O O Si O O O O Si O O Si O O O O O Si O Si O Si Si Si O O O O Hf O O O Hf Hf O Hf O Hf Hf O O Hf O O O O Hf O O O O Hf Hf O O O Hf O O Hf O O O O Hf O Hf Hf O O Hf Hf Hf O O O O O O O O O Hf O O Hf Hf Hf Hf O O O O Hf O O O O Al O O Y Al O Y O O Al Al O O O O O O O Y Y", "tags": "00010101100101010011101101110001011110000001000010010101011110101100010112121211111222221212111212222222112122211212121121221211112122121122211111111111111111111111", "positions_angstrom": [[7.743, 0.365, 5.754], [9.655, 6.299, 8.373], [7.18, 1.645, 6.629], [8.484, 7.148, 11.254], [1.966, 5.513, 5.956], [2.652, 4.244, 9.794], [10.245, 7.582, 7.588], [2.279, 8.745, 10.379], [0.886, 9.491, 10.824], [6.762, 8.245, 5.56], [7.498, 1.3, 8.207], [2.234, 7.082, 10.444], [8.402, 5.485, 7.722], [7.703, 0.582, 12.563], [0.429, 5.288, 8.294], [6.919, 2.026, 12.694], [3.124, 0.401, 6.98], [3.268, 7.054, 7.718], [1.32, 7.956, 14.313], [2.55, 5.518, 10.83], [6.938, 7.013, 10.841], [9.973, 4.476, 6.002], [5.486, 6.445, 11.364], [5.001, 7.612, 12.356], [5.882, 6.712, 7.547], [1.267, 5.059, 13.524], [8.801, 8.712, 11.713], [7.209, 10.13, 10.294], [1.796, 0.036, 7.85], [5.55, 1.588, 6.43], [4.544, 6.226, 8.305], [0.554, 6.5, 13.956], [3.195, 3.532, 8.397], [9.34, 6.729, 9.914], [0.322, 2.92, 15.151], [0.214, 3.848, 13.783], [0.196, 4.199, 16.208], [1.057, 1.199, 8.745], [6.973, 10.341, 8.756], [4.412, 6.795, 5.42], [4.245, 4.676, 7.923], [9.366, 8.758, 5.568], [4.045, 2.17, 8.506], [3.961, 5.33, 11.684], [7.913, 9.271, 6.149], [8.308, 4.665, 6.325], [7.144, 5.593, 5.521], [2.264, 9.379, 8.896], [9.887, 1.651, 15.407], [2.872, 6.86, 6.141], [5.365, 10.351, 8.398], [4.791, 6.473, 9.851], [7.734, 9.245, 7.797], [3.529, 9.445, 11.102], [6.051, 6.814, 5.935], [9.618, 0.703, 10.732], [7.751, 3.126, 6.299], [8.443, 10.253, 11.341], [2.042, 7.519, 15.702], [2.565, 8.272, 13.322], [2.571, 5.014, 14.545], [1.903, 3.441, 7.385], [8.707, 6.167, 12.543], [0.908, 4.65, 6.862], [1.459, 5.11, 11.944], [4.216, 8.316, 13.557], [0.64, 10.018, 6.879], [0.274, 8.526, 6.388], [4.538, 0.976, 7.548], [0.733, 0.605, 10.377], [1.712, 7.989, 5.75], [1.804, 1.39, 11.278], [8.286, 7.962, 16.219], [1.744, 6.162, 21.374], [6.59, 4.653, 16.711], [9.717, 2.666, 21.167], [5.771, 9.624, 17.656], [1.745, 9.662, 21.376], [4.331, 2.856, 18.958], [4.389, 6.164, 19.074], [1.852, 2.327, 15.166], [9.584, 6.258, 19.046], [5.792, 2.858, 17.317], [3.21, 9.661, 22.774], [5.875, 0.918, 21.672], [6.99, 2.669, 21.374], [4.462, 6.167, 21.19], [5.875, 7.916, 21.672], [7.685, 4.981, 14.999], [4.505, 0.915, 23.146], [3.018, 4.462, 19.366], [7.321, 4.418, 23.191], [9.799, 9.548, 19.05], [5.617, 4.477, 19.494], [0.476, 7.884, 19.502], [6.987, 9.667, 21.377], [5.797, 1.01, 19.469], [3.21, 2.66, 22.774], [8.467, 2.666, 22.755], [9.759, 7.916, 23.121], [7.319, 0.919, 23.19], [9.716, 6.165, 21.167], [3.209, 6.161, 22.772], [4.462, 9.666, 21.191], [0.445, 9.533, 17.369], [9.874, 2.575, 19.054], [2.062, 7.91, 23.19], [3.683, 2.955, 13.087], [2.062, 4.411, 23.19], [4.506, 7.912, 23.147], [0.63, 0.911, 21.655], [5.784, 6.376, 17.45], [1.851, 7.954, 17.709], [0.63, 4.411, 21.652], [3.103, 9.477, 17.391], [2.062, 0.91, 23.195], [3.8, 3.043, 15.089], [8.467, 6.165, 22.754], [1.655, 4.44, 17.781], [3.336, 1.048, 18.92], [9.761, 4.413, 23.123], [8.425, 7.919, 19.146], [9.758, 0.916, 23.122], [4.506, 4.414, 23.148], [5.682, 7.869, 19.55], [4.463, 2.668, 21.191], [4.882, 4.762, 15.547], [7.962, 3.214, 12.789], [4.296, 9.68, 19.022], [3.164, 7.844, 19.272], [1.745, 2.66, 21.376], [6.971, 8.027, 17.748], [0.63, 7.912, 21.652], [8.466, 9.665, 22.754], [6.819, 1.061, 17.666], [6.989, 6.166, 21.375], [8.292, 5.512, 17.686], [4.15, 1.142, 15.747], [7.32, 7.916, 23.189], [5.875, 4.417, 21.673], [9.715, 9.666, 21.167], [6.998, 0.315, 15.743], [0.121, 0.808, 19.597], [6.135, 5.105, 12.32], [5.5, 0.46, 14.856], [0.163, 4.475, 19.434], [4.698, 9.897, 13.672], [2.207, 0.933, 16.992], [4.845, 3.85, 12.153], [8.25, 2.437, 18.065], [9.459, 6.144, 15.682], [5.948, 1.958, 14.018], [0.402, 6.336, 17.53], [3.609, 6.171, 15.562], [7.712, 4.877, 13.164], [8.366, 10.242, 17.903], [0.948, 2.522, 17.926], [4.547, 7.487, 14.897], [3.098, 6.057, 17.33], [5.721, 2.36, 11.552], [0.164, 9.015, 14.496], [3.222, 3.238, 17.167], [3.742, 0.865, 11.898], [9.185, 10.081, 15.668]]}, "run_times": ["melt and quench of 2 cells with the learned potential PET-MAD, 64 runs (164 atoms): 1,967 to 5,320 s each on 4 vCPUs (AMD EPYC, Intel Xeon).", "r²SCAN relaxation, 128 runs (164 atoms): 101 to 835 s each on 16 vCPUs (AMD EPYC, Intel Xeon).", "HSE06 single point, 4 runs (164 atoms): 487 to 615 s each on 16 vCPUs (AMD EPYC)."]}